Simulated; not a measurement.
{"formula": "Cu2MgSiSe4", "space_group": "Pmn2_1", "property": "Raman spectrum", "method": {"name": "harmonic modes at Γ, from force constants, Born charges and Raman tensors by perturbation theory in r²SCAN, with Placzek's formula for a powder's areas at 532 nm and 300 K, off resonance", "program": "The DFT code, with our own scripts for the modes, their symmetries and their areas", "known_error": "In our tests on 40 insulators, half of 110 measured Raman lines were met within 1.4%, and nine in ten within 7%; the line of largest area was the one that is measured strongest in 8 of 10 crystals (whose spectra we took from memory), and no efficiency was set against a measured one."}, "notes": ["Strongest means of largest area. Widths aren't calculated, and a narrow line may stand taller.", "Only a few kinds of bond are examined in naming a mode's motion, so it may also stretch others.", "The remaining notes are on the crystal's structure and ground state.", "r²SCAN puts Cu's and Ag's filled d levels too high, so such a compound's gap is typically 0.6 to 1.1 eV too narrow, and can close."], "caution": "Some of these results are doubtful; see the notes after them.", "values": {"lines_allowed_by_symmetry": 45, "strongest_line_cm-1": 216, "strongest_line_percent_of_area": 46, "strongest_line_efficiency_1e-9_per_cm_per_sr": 3500, "total_efficiency_1e-9_per_cm_per_sr": 7500, "lines": [{"frequency_cm-1": 45, "symmetry": "A2", "area_percent_of_strongest": null, "kinetic_energy_and_motion": "Cu 54%, Se 46%"}, {"frequency_cm-1": 57, "symmetry": "A2", "area_percent_of_strongest": "<1", "kinetic_energy_and_motion": "Se 71%, Mg 15%"}, {"frequency_cm-1": 59, "symmetry": "A1", "area_percent_of_strongest": "<1", "kinetic_energy_and_motion": "Se 49%, Cu 44%"}, {"frequency_cm-1": 63, "symmetry": "B1", "area_percent_of_strongest": "<1", "kinetic_energy_and_motion": "Se 55%, Cu 30%"}, {"frequency_cm-1": 67, "symmetry": "B1", "area_percent_of_strongest": "<1", "kinetic_energy_and_motion": "Cu 69%, Se 31%"}, {"frequency_cm-1": 69, "symmetry": "A2", "area_percent_of_strongest": "<1", "kinetic_energy_and_motion": "Cu 66%, Se 34%"}, {"frequency_cm-1": 76, "symmetry": "B2", "area_percent_of_strongest": "<1", "kinetic_energy_and_motion": "Se 51%, Cu 39%"}, {"frequency_cm-1": 78, "symmetry": "A1", "area_percent_of_strongest": 5, "kinetic_energy_and_motion": "Se 60%, Cu 25%"}, {"frequency_cm-1": 84, "symmetry": "B2", "area_percent_of_strongest": "<1", "kinetic_energy_and_motion": "Se 56%, Cu 32%"}, {"frequency_cm-1": 86, "symmetry": "A2", "area_percent_of_strongest": 3, "kinetic_energy_and_motion": "Cu 65%, Se 30%"}, {"frequency_cm-1": 99, "symmetry": "B1", "area_percent_of_strongest": 4, "kinetic_energy_and_motion": "Cu 64%, Se 31%"}, {"frequency_cm-1": 103, "symmetry": "B2", "area_percent_of_strongest": 2, "kinetic_energy_and_motion": "Se 59%, Cu 23%, Mg 15%"}, {"frequency_cm-1": 103, "symmetry": "A1", "area_percent_of_strongest": "<1", "kinetic_energy_and_motion": "Cu 44%, Se 42%"}, {"frequency_cm-1": 114, "symmetry": "A1", "area_percent_of_strongest": 3, "kinetic_energy_and_motion": "Se 54%, Cu 24%"}, {"frequency_cm-1": 131, "symmetry": "B2", "area_percent_of_strongest": "<1", "kinetic_energy_and_motion": "Cu 69%, Se 27%; stretches Cu–Se"}, {"frequency_cm-1": 143, "symmetry": "A2", "area_percent_of_strongest": 1, "kinetic_energy_and_motion": "Se 87%"}, {"frequency_cm-1": 149, "symmetry": "A1", "area_percent_of_strongest": 1, "kinetic_energy_and_motion": "Cu 62%, Se 34%; stretches Cu–Se"}, {"frequency_cm-1": 152, "symmetry": "B2", "area_percent_of_strongest": "<1", "kinetic_energy_and_motion": "Se 53%, Cu 31%"}, {"frequency_cm-1": 160, "symmetry": "B1", "area_percent_of_strongest": "<1", "kinetic_energy_and_motion": "Se 59%, Cu 37%; stretches Cu–Se"}, {"frequency_cm-1": 164, "symmetry": "A1", "area_percent_of_strongest": 13, "kinetic_energy_and_motion": "Se 92%"}, {"frequency_cm-1": 168, "symmetry": "B2", "area_percent_of_strongest": "<1", "kinetic_energy_and_motion": "Se 63%, Cu 29%; stretches Cu–Se"}, {"frequency_cm-1": 170, "symmetry": "B2", "area_percent_of_strongest": "<1", "kinetic_energy_and_motion": "Se 71%, Cu 29%; stretches Cu–Se"}, {"frequency_cm-1": 171, "symmetry": "B1", "area_percent_of_strongest": "<1", "kinetic_energy_and_motion": "Se 91%; stretches Cu–Se"}, {"frequency_cm-1": 172, "symmetry": "A1", "area_percent_of_strongest": 9, "kinetic_energy_and_motion": "Se 51%, Cu 42%; stretches Cu–Se"}, {"frequency_cm-1": 177, "symmetry": "A2", "area_percent_of_strongest": 3, "kinetic_energy_and_motion": "Se 57%, Cu 43%; stretches Cu–Se"}, {"frequency_cm-1": 189, "symmetry": "B1", "area_percent_of_strongest": 4, "kinetic_energy_and_motion": "Se 64%, Cu 36%; stretches Cu–Se"}, {"frequency_cm-1": 192, "symmetry": "B2", "area_percent_of_strongest": 1, "kinetic_energy_and_motion": "Se 81%, Cu 19%; stretches Cu–Se"}, {"frequency_cm-1": 193, "symmetry": "A2", "area_percent_of_strongest": 22, "kinetic_energy_and_motion": "Se 72%, Cu 27%; stretches Cu–Se"}, {"frequency_cm-1": 195, "symmetry": "A1", "area_percent_of_strongest": 28, "kinetic_energy_and_motion": "Se 69%, Cu 29%; stretches Cu–Se"}, {"frequency_cm-1": 204, "symmetry": "A2", "area_percent_of_strongest": "<1", "kinetic_energy_and_motion": "Se 67%, Cu 32%; stretches Cu–Se"}, {"frequency_cm-1": 208, "symmetry": "B1", "area_percent_of_strongest": 14, "kinetic_energy_and_motion": "Se 69%, Cu 30%; stretches Cu–Se"}, {"frequency_cm-1": 214, "symmetry": "B2", "area_percent_of_strongest": "<1", "kinetic_energy_and_motion": "Se 95%"}, {"frequency_cm-1": 216, "symmetry": "A1", "area_percent_of_strongest": 100, "kinetic_energy_and_motion": "Se 100%"}, {"frequency_cm-1": 256, "symmetry": "B1", "area_percent_of_strongest": "<1", "kinetic_energy_and_motion": "Mg 79%, Se 21%"}, {"frequency_cm-1": 257, "symmetry": "A2", "area_percent_of_strongest": "<1", "kinetic_energy_and_motion": "Mg 80%, Se 20%"}, {"frequency_cm-1": 266, "symmetry": "A1", "area_percent_of_strongest": "<1", "kinetic_energy_and_motion": "Mg 71%, Se 29%"}, {"frequency_cm-1": 269, "symmetry": "B2", "area_percent_of_strongest": "<1", "kinetic_energy_and_motion": "Mg 74%, Se 26%"}, {"frequency_cm-1": 286, "symmetry": "A1", "area_percent_of_strongest": "<1", "kinetic_energy_and_motion": "Mg 76%, Se 24%"}, {"frequency_cm-1": 289, "symmetry": "B2", "area_percent_of_strongest": "<1", "kinetic_energy_and_motion": "Mg 74%, Se 25%"}, {"frequency_cm-1": 389, "symmetry": "B1", "area_percent_of_strongest": "<1", "kinetic_energy_and_motion": "Si 83%, Se 16%; stretches Si–Se"}, {"frequency_cm-1": 391, "symmetry": "A1", "area_percent_of_strongest": "<1", "kinetic_energy_and_motion": "Si 82%, Se 16%; stretches Si–Se"}, {"frequency_cm-1": 397, "symmetry": "A2", "area_percent_of_strongest": "<1", "kinetic_energy_and_motion": "Si 82%, Se 16%; stretches Si–Se"}, {"frequency_cm-1": 400, "symmetry": "A1", "area_percent_of_strongest": "<1", "kinetic_energy_and_motion": "Si 83%, Se 16%; stretches Si–Se"}, {"frequency_cm-1": 408, "symmetry": "B2", "area_percent_of_strongest": "<1", "kinetic_energy_and_motion": "Si 84%, Se 15%; stretches Si–Se"}, {"frequency_cm-1": 415, "symmetry": "B2", "area_percent_of_strongest": "<1", "kinetic_energy_and_motion": "Si 83%, Se 15%; stretches Si–Se"}], "optical_modes_by_where_symmetry_allows_them": {"Raman": "10A2", "Raman and infrared": "13A1 + 9B1 + 13B2"}, "mean_electronic_permittivity": 7.04}, "structure": {"cell": {"a": 7.955, "b": 6.782, "c": 6.514}, "sites": [["Cu", "4b", 0.2474, 0.177, 0], ["Mg", "2a", 0, 0.3461, 0.4889], ["Si", "2a", 0, 0.6764, 0.9913], ["Se", "2a", 0, 0.3533, 0.8868], ["Se", "2a", 0, 0.6967, 0.344], ["Se", "4b", 0.2315, 0.8409, 0.8678]], "relaxed_in": "r²SCAN", "starting_structure": "a measured one from the Crystallography Open Database"}, "ground_state": {"method": "r²SCAN", "program": "dft", "energy_above_hull_meV_per_atom": 14, "magnetic_order": "none"}, "notes_on_the_results": {"notes": ["Its lines under 50 cm⁻¹ aren't counted among the strongest, in the shares or in the efficiencies. They lie close to the laser's own line, and their areas go nearly as the inverse square of an unsure frequency. As calculated, and in percent of the strongest line above 50 cm⁻¹, the area is under 1 at 45 cm⁻¹.", "In the vibration at 216 cm⁻¹, with the largest move of an atom taken as 0.1 Å, the first-order changes of length include +0.09 to +0.10 Å for Si–Se (2.29 to 2.30 Å long), −0.05 to −0.03 Å for Cu–Se (2.40 to 2.44 Å long, and changing most at 2.41) and −0.03 to −0.02 Å for Mg–Se (2.56 to 2.61 Å long, and changing most at 2.61).", "For the three strongest lines above 50 cm⁻¹, the sites with at least 15% of the kinetic energy are: Se3 (50%), Se2 (26%) and Se1 (24%) in the A1 line at 216 cm⁻¹; Se3 (57%) and Cu (29%) in the A1 line at 195 cm⁻¹; Se3 (36%), Se1 (36%) and Cu (27%) in the A2 line at 193 cm⁻¹. An element's sites are numbered in the structure's order.", "With a least direct gap of only 1.34 eV in r²SCAN, the Raman strengths are rough, and in our test a gap of 1.2 eV gave ZnO the wrong strongest line. They grow fast as a gap narrows, so any error in the gap shows in them, and a laser of 2.33 eV that is near the real gap, or above it, gives other strengths, by resonance.", "Polar modes are given at their transverse frequencies, with only the Raman area that is scattered within about 15 cm⁻¹ of those. Their longitudinal and oblique waves scatter at other frequencies, up to 433 cm⁻¹, and are left out of the lines, the total and the shares.", "A separate calculation of its harmonic spectrum, by frozen waves, found no imaginary mode at its own wavevectors."]}, "run_times": {"this_property": ["r²SCAN DFPT Γ-point phonons, permittivity and Born charges with their ground state (16 atoms, 72 k-points, further k-points of its own for the field's response): 10 min on 4 vCPUs (Intel Xeon 6975P-C).", "r²SCAN DFPT Raman tensors and χ⁽²⁾ with their ground state (16 atoms, 48 k-points, 294-point k-mesh for the density and further k-points of its own for the field's response): 19 min on 16 vCPUs (AMD EPYC).", "Together these used 5.7 vCPU-hours."]}}